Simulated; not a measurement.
{"material": "amorphous SiO₂/largely crystalline HfO₂ with an oxide layer of Li, at 10.9×10¹⁴ cations/cm²", "family": "thinner and thicker dipole layers between amorphous silica and largely crystalline hafnia", "design": {"dopant": "Li", "codopant": null, "share": 50, "cations": 12}, "added_cations_1e14_per_cm2": {"Li": 10.88}, "method": "Learned potentials made this structure. NEP89 quenched the two films, and PET-MAD relaxed them, and then, with every mass set to 25 u, melted the middle of the stack at 5000 K, held it at 3200 K for 4.5 ps, cooled it to 1400 K in 9 ps and then to 100 K, and relaxed it. r²SCAN at 500 eV (PAW, Γ point, dipole correction) then relaxed it for up to 12 steps, towards 0.12 eV/Å. Atoms tagged 0 stayed where the potentials put them, and those tagged 2 moved as one body. The undoped stacks' and crystalline oxides' values were calculated beforehand in the DFT code, with the same PAW files. A threshold shift is the vacuum step of a blank, which is the same stack with a layer of HfO₂, less this stack's. The blank's layer has as many cations as this one. What HSE06 adds to the blank is taken from a blank with eight. No cell was tested for whether bonds still join the silica to the hafnia.", "check_against_measurements": "At this dose the method failed its check. With La, Al and Y, mean shifts from the blank were 0.37 V off, where predicting no shift gives 0.29, though the three came out in the measured order. From the stack with no layer, which wasn't the check's zero, they were 0.20 V off. The measured values were interpolated or scaled from other doses, and the other elements and quantities are unchecked at this one. No measured shift was compared for Li.", "limits": "There is no silicon channel, gate metal or fixed charge, and the layer was put at the interface by hand. The potentials have no explicit long-range electrostatics. PET-MAD's energies favour large dipoles more than r²SCAN's do, so it probably exaggerates differences between layers. The slab's free faces can set its gap. The melt's height is fixed by an assumed volume for each oxide, which the added thickness mostly repeats.", "note": "This is one small glass. Its step scatters from glass to glass by 0.6 to 1.2 V, depending on the layer, so only the mean of many is a prediction. A state's shares are as the DFT code divides it among the atoms, and another division would give other shares.", "zero_of_the_shifts": "The blank only adds HfO₂ to HfO₂, which should shift nothing, yet its vacuum step lies 0.41 ± 0.05 V from that of the stack with no layer, for an unknown cause. So the zero of these shifts is unsure by about that much, and those from the blank were mostly more negative than the measured ones.", "threshold_shift_of_all_cells_V": {"mean": -1.073, "standard_error": 0.085, "cells": 125, "mean_from_the_stack_with_no_layer": -0.671}, "r2SCAN": {"vacuum_step_hafnia_less_silica_eV": -1.459, "slab_gap_eV": 3.632, "highest_filled_state_shares": {"O": 0.93, "Si": 0.02, "Hf": 0.0, "Li": 0.05}, "lowest_empty_state_shares": {"O": 0.4, "Si": 0.0, "Hf": 0.6, "Li": 0.0}, "threshold_shift_V": 1.366, "largest_force_left_eV_per_angstrom": 0.057, "dopants": {"Li": {"effective_coordination_number": 2.98, "oxygen_bond_angstrom": 1.944, "share_of_its_oxygens_on_Si": 0.69, "share_of_its_oxygens_on_Hf": 0.5}}, "Si_O_Si_bridges": 42, "oxygens_on_one_Si": 13, "O_O_bonds": 0}, "HSE06_on_that_structure": {"vacuum_step_hafnia_less_silica_eV": -1.577, "slab_gap_eV": 4.712}, "structure_from_the_learned_potentials": {"cell_angstrom": [10.5, 10.5, 28.0], "elements": "O O O O Si O O Si O O O Si O O Si O O Si O O O O O O O O O O Si O Si O Si O O Si O Si O O O O Si O Si O O Si O O Si Si Si O O Si O O O O O Si Si O Si Si O Si Si Si O O O O O O O O O O O Hf Hf O Hf Hf O O O O O O O O O O O O O Hf O Hf O Hf O O O Hf O O O O Hf O O O O O Hf O Hf O Hf Hf Hf Hf Hf Hf Hf Hf O O O Hf Hf O O Hf O O O Hf O Hf Li Li Li Li Li O Li Li O O Li O Li Li Li O Li O", "tags": "101111010100111100110011010010011000100010010101010101110000000101001001112111112221212111222121222222121211122211112212112111112122122222221112111111111111111111", "positions_angstrom": [[0.971, 1.934, 10.055], [8.316, 8.392, 5.636], [3.166, 5.11, 12.364], [1.852, 0.016, 12.693], [0.33, 3.269, 10.73], [1.832, 0.906, 15.266], [6.318, 6.711, 5.457], [9.198, 3.355, 13.424], [1.421, 1.264, 5.711], [3.988, 1.734, 10.148], [6.534, 1.057, 6.136], [5.37, 5.598, 6.149], [6.42, 0.935, 10.482], [4.152, 5.07, 9.824], [8.808, 8.805, 11.668], [1.349, 4.42, 10.431], [9.181, 1.003, 5.777], [1.27, 0.757, 9.008], [8.628, 1.836, 13.077], [8.855, 0.138, 15.075], [0.269, 9.429, 5.912], [5.67, 9.144, 5.944], [8.394, 7.365, 12.288], [3.462, 7.537, 9.229], [2.613, 5.385, 7.752], [5.625, 4.338, 11.907], [7.86, 4.992, 8.313], [8.038, 2.604, 7.494], [4.473, 5.35, 11.489], [3.978, 0.631, 5.912], [2.709, 4.539, 6.368], [9.345, 6.035, 10.384], [3.892, 8.129, 10.696], [3.137, 3.019, 6.665], [5.168, 0.045, 8.209], [8.206, 8.943, 8.536], [1.389, 9.964, 9.966], [0.126, 0.5, 6.295], [1.202, 4.577, 5.776], [2.591, 0.856, 8.081], [10.245, 3.753, 14.693], [9.595, 8.329, 7.958], [6.825, 8.054, 6.219], [4.813, 7.008, 11.438], [2.78, 1.459, 6.58], [4.618, 9.585, 10.623], [8.992, 4.563, 5.974], [9.261, 6.02, 12.025], [10.44, 6.802, 5.983], [8.531, 4.675, 12.585], [10.389, 5.257, 6.456], [1.42, 9.485, 11.523], [3.793, 6.082, 8.593], [10.407, 8.984, 11.84], [9.35, 3.493, 9.937], [7.945, 0.538, 13.782], [3.939, 5.173, 5.48], [8.042, 10.459, 7.971], [7.034, 8.044, 7.848], [0.086, 0.824, 7.907], [4.993, 6.322, 7.55], [9.786, 8.22, 6.342], [7.77, 4.099, 6.964], [8.277, 8.942, 10.14], [9.235, 4.966, 9.183], [5.008, 0.559, 9.795], [6.305, 4.276, 6.305], [5.329, 0.082, 6.586], [2.758, 0.68, 13.91], [7.97, 1.132, 6.859], [10.423, 5.112, 8.091], [2.473, 8.241, 11.535], [1.895, 6.165, 15.756], [9.73, 3.614, 18.924], [5.612, 7.089, 22.488], [9.726, 7.058, 18.828], [4.891, 3.562, 18.829], [6.951, 0.053, 18.611], [4.413, 0.004, 18.806], [1.749, 6.936, 18.501], [8.375, 1.838, 20.726], [1.655, 8.835, 22.115], [4.241, 0.086, 21.015], [4.397, 1.651, 16.745], [9.489, 3.588, 21.015], [8.542, 3.575, 16.492], [5.653, 5.332, 20.532], [9.247, 7.066, 15.236], [8.046, 9.881, 12.585], [7.276, 8.861, 16.765], [8.054, 7.084, 22.541], [2.802, 0.086, 22.539], [3.126, 5.336, 20.727], [1.966, 8.779, 16.781], [0.362, 7.088, 22.487], [1.743, 3.594, 18.106], [5.612, 3.585, 22.49], [0.404, 8.834, 20.53], [2.803, 3.585, 22.543], [1.654, 5.335, 22.115], [8.054, 0.085, 22.539], [6.907, 8.834, 22.116], [4.366, 5.451, 16.915], [1.655, 1.833, 22.115], [9.922, 5.236, 16.833], [0.403, 5.336, 20.529], [9.834, 1.872, 16.85], [0.695, 8.905, 18.366], [4.44, 7.137, 18.869], [3.126, 1.837, 20.726], [8.377, 8.835, 20.726], [8.374, 5.337, 20.725], [8.484, 7.116, 17.196], [6.948, 7.135, 18.587], [7.29, 2.099, 17.202], [9.743, 8.936, 17.034], [8.053, 3.587, 22.542], [5.653, 1.828, 20.533], [3.169, 7.096, 17.062], [0.402, 1.827, 20.531], [0.204, 5.778, 14.901], [9.733, 0.148, 18.882], [6.905, 1.834, 22.117], [5.83, 8.833, 18.356], [3.18, 10.465, 16.684], [5.708, 5.453, 18.368], [0.549, 1.97, 18.448], [0.593, 5.224, 18.47], [4.24, 3.587, 21.019], [5.626, 1.679, 18.347], [2.803, 7.085, 22.54], [5.654, 8.833, 20.532], [1.715, 0.334, 18.17], [9.491, 0.086, 21.014], [6.906, 5.335, 22.117], [3.126, 8.836, 20.726], [0.362, 3.588, 22.485], [4.241, 7.088, 21.016], [5.613, 0.087, 22.488], [0.362, 0.086, 22.487], [3.829, 10.181, 14.654], [8.443, 0.138, 17.233], [7.368, 5.11, 17.19], [9.491, 7.086, 21.014], [9.65, 8.89, 15.111], [0.076, 1.398, 15.188], [7.721, 2.158, 10.071], [5.567, 9.495, 15.012], [2.967, 3.373, 9.833], [4.52, 8.749, 16.758], [4.777, 2.505, 11.772], [6.192, 10.311, 11.969], [6.38, 0.536, 14.061], [3.52, 2.003, 13.403], [1.671, 5.833, 11.624], [7.86, 3.556, 14.659], [6.759, 4.451, 13.291], [5.008, 1.622, 14.743], [2.489, 3.53, 12.984], [0.037, 3.112, 12.317], [3.544, 3.641, 17.305], [0.166, 6.107, 12.84]]}, "structure_after_r2SCAN": {"cell_angstrom": [10.5, 10.5, 28.0], "elements": "O O O O Si O O Si O O O Si O O Si O O Si O O O O O O O O O O Si O Si O Si O O Si O Si O O O O Si O Si O O Si O O Si Si Si O O Si O O O O O Si Si O Si Si O Si Si Si O O O O O O O O O O O Hf Hf O Hf Hf O O O O O O O O O O O O O Hf O Hf O Hf O O O Hf O O O O Hf O O O O O Hf O Hf O Hf Hf Hf Hf Hf Hf Hf Hf O O O Hf Hf O O Hf O O O Hf O Hf Li Li Li Li Li O Li Li O O Li O Li Li Li O Li O", "tags": "101111010100111100110011010010011000100010010101010101110000000101001001112111112221212111222121222222121211122211112212112111112122122222221112111111111111111111", "positions_angstrom": [[0.888, 1.838, 10.116], [8.316, 8.392, 5.636], [3.166, 5.337, 12.366], [1.828, 0.133, 12.508], [0.359, 3.23, 10.734], [1.926, 1.148, 15.003], [6.318, 6.711, 5.457], [9.101, 3.444, 13.239], [1.421, 1.264, 5.711], [3.965, 1.817, 10.025], [6.534, 1.057, 6.136], [5.37, 5.598, 6.149], [6.322, 0.993, 10.555], [4.151, 5.103, 9.837], [8.782, 8.865, 11.626], [1.48, 4.299, 10.48], [9.181, 1.003, 5.777], [1.27, 0.757, 9.008], [8.394, 2.024, 12.589], [8.939, 0.476, 14.713], [0.269, 9.429, 5.912], [5.67, 9.144, 5.944], [8.358, 7.424, 12.217], [3.421, 7.542, 9.205], [2.613, 5.385, 7.752], [5.61, 4.418, 11.9], [7.86, 4.992, 8.313], [8.038, 2.604, 7.494], [4.481, 5.456, 11.482], [3.978, 0.631, 5.912], [2.709, 4.539, 6.368], [9.358, 6.132, 10.279], [3.857, 8.175, 10.652], [3.137, 3.019, 6.665], [5.168, 0.045, 8.209], [8.206, 8.943, 8.536], [1.375, 9.902, 9.876], [0.126, 0.5, 6.295], [1.202, 4.577, 5.776], [2.591, 0.856, 8.081], [10.139, 3.945, 14.528], [9.595, 8.329, 7.958], [6.825, 8.054, 6.219], [4.853, 7.102, 11.366], [2.78, 1.459, 6.58], [4.522, 9.656, 10.588], [8.992, 4.563, 5.974], [9.254, 6.119, 11.9], [10.44, 6.802, 5.983], [8.503, 4.789, 12.435], [10.389, 5.257, 6.456], [1.397, 9.502, 11.445], [3.793, 6.082, 8.593], [10.377, 9.052, 11.836], [9.392, 3.54, 9.981], [7.894, 0.752, 13.501], [3.939, 5.173, 5.48], [8.042, 10.459, 7.971], [7.034, 8.044, 7.848], [0.086, 0.824, 7.907], [4.993, 6.322, 7.55], [9.786, 8.22, 6.342], [7.77, 4.099, 6.964], [8.252, 8.98, 10.121], [9.235, 4.966, 9.183], [4.969, 0.61, 9.76], [6.305, 4.276, 6.305], [5.329, 0.082, 6.586], [2.802, 0.839, 13.635], [7.97, 1.132, 6.859], [10.423, 5.112, 8.091], [2.444, 8.254, 11.514], [1.866, 6.189, 15.743], [9.832, 3.834, 18.496], [5.708, 7.311, 22.071], [9.839, 7.321, 18.419], [4.964, 3.788, 18.414], [7.031, 0.257, 18.229], [4.493, 0.217, 18.389], [1.88, 7.2, 18.235], [8.471, 2.059, 20.308], [1.751, 9.056, 21.697], [4.337, 0.308, 20.598], [4.489, 1.881, 16.349], [9.584, 3.81, 20.598], [8.657, 3.763, 16.239], [5.749, 5.554, 20.115], [9.365, 7.271, 14.867], [7.984, 9.952, 12.481], [7.37, 9.083, 16.362], [8.15, 7.306, 22.123], [2.898, 0.307, 22.122], [3.222, 5.558, 20.31], [2.064, 8.964, 16.403], [0.457, 7.309, 22.069], [1.856, 3.811, 17.717], [5.708, 3.807, 22.073], [0.5, 9.056, 20.112], [2.898, 3.807, 22.125], [1.75, 5.557, 21.697], [8.149, 0.307, 22.121], [7.003, 9.056, 21.698], [4.492, 5.702, 16.478], [1.751, 2.055, 21.697], [9.925, 5.492, 16.536], [0.499, 5.558, 20.111], [9.938, 2.055, 16.506], [0.768, 9.117, 17.97], [4.543, 7.343, 18.47], [3.221, 2.058, 20.309], [8.473, 9.056, 20.308], [8.47, 5.558, 20.307], [8.575, 7.337, 16.814], [7.051, 7.346, 18.196], [7.4, 2.322, 16.931], [9.836, 9.175, 16.611], [8.149, 3.809, 22.125], [5.749, 2.049, 20.115], [3.277, 7.318, 16.758], [0.498, 2.048, 20.113], [0.272, 5.919, 14.658], [9.825, 0.349, 18.495], [7.001, 2.055, 21.699], [5.947, 9.044, 17.958], [3.278, 10.663, 16.369], [5.804, 5.658, 17.944], [0.678, 2.192, 18.057], [0.758, 5.482, 18.037], [4.336, 3.808, 20.601], [5.705, 1.903, 17.952], [2.898, 7.307, 22.123], [5.749, 9.055, 20.115], [1.807, 0.523, 17.823], [9.587, 0.308, 20.596], [7.001, 5.557, 21.699], [3.221, 9.057, 20.308], [0.458, 3.809, 22.067], [4.336, 7.309, 20.598], [5.709, 0.308, 22.071], [0.457, 0.308, 22.069], [3.852, 10.306, 14.334], [8.539, 0.363, 16.872], [7.422, 5.327, 16.765], [9.587, 7.308, 20.596], [9.678, 9.131, 14.705], [0.176, 1.622, 14.845], [7.766, 2.132, 10.645], [5.594, 9.67, 14.79], [3.05, 3.414, 9.715], [4.625, 8.951, 16.391], [4.887, 2.549, 11.585], [6.012, 10.315, 11.977], [6.356, 0.706, 13.881], [3.563, 2.138, 13.083], [1.695, 5.911, 11.444], [7.826, 3.507, 14.437], [6.735, 4.611, 13.27], [5.047, 1.903, 14.435], [2.512, 3.647, 12.64], [0.033, 3.103, 12.322], [3.645, 3.859, 16.836], [0.201, 6.175, 12.616]]}, "run_times": ["melt and quench of 2 cells with the learned potential PET-MAD, 64 runs (162 atoms): 2,382 to 5,534 s each on 4 vCPUs (AMD EPYC, Intel Xeon).", "r²SCAN relaxation, 125 runs (162 atoms): 84 to 815 s each on 16 vCPUs (AMD EPYC, Intel Xeon).", "HSE06 single point, 4 runs (162 atoms): 413 to 590 s each on 16 vCPUs (AMD EPYC)."]}